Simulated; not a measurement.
{"formula": "MgV2O4", "space_group": "C2/c", "property": "electronic permittivity and Born charges", "method": {"name": "HSE06 perturbation theory, with the ions held, on the structure from r²SCAN+U (U = 1 eV on V), in its magnetic order and averaged over that order's domains", "program": "dft", "known_error": "In our tests of HSE06 on 15 magnetic insulators, beside four in which it gave no value or didn't finish, the electronic permittivity was typically 6% from the measured one, and no crystal's mean error was much over 10%, except in two compounds of Eu, whose values were 20 and 51% too high."}, "notes": ["The indices and the reflectance, at normal incidence, hold well below the gap and above the vibrations, and the polarisability is by Clausius and Mossotti's relation. A single permittivity is a mean over directions, and the single index and the reflectance follow from the mean electronic permittivity. The principal indices are listed lowest first, and the birefringence is their spread.", "Tensors have x along a and y in the plane of a and b, and a Born tensor is that of the atom at its site's listed position, with a row for each direction of the field. An element's sites are numbered in the structure's order.", "The structure's stability wasn't tested in HSE06.", "The remaining notes are on the crystal's structure and ground state.", "In our tests on oxides, the gap in r²SCAN with a U missed measured ones by 0.5 eV on average, and was about as often too wide as too narrow.", "r²SCAN+U can choose the wrong magnetic order, or give one to a crystal that really has none.", "With a U, an order of the d orbitals can distort a crystal far more than it really does."], "caution": "Some of these results are doubtful; see the notes after them.", "values": {"electronic_permittivity": 4.5, "refractive_index": 2.12, "principal_refractive_indices": [2.059, 2.14, 2.165], "birefringence": 0.106, "reflectance_below_the_gap": 0.129, "electronic_polarisability_Å3_per_formula_unit": 9.56, "electronic_permittivity_tensor": [[4.57, 0, 0.04], [0, 4.69, 0], [0.04, 0, 4.24]], "born_charges_e": [{"site": "Mg", "mean": 2.19, "tensor": [[2.17, 0.1, -0.19], [0.19, 2.19, 0.18], [-0.21, 0.05, 2.21]]}, {"site": "V1", "mean": 3.5, "tensor": [[3.62, -0.47, -0.16], [-0.44, 3.89, 0.35], [-0.09, 0.51, 2.99]]}, {"site": "V2", "mean": 3.67, "tensor": [[3.64, 0, 0.34], [0, 3.79, 0], [0.31, 0, 3.57]]}, {"site": "O1", "mean": -2.29, "tensor": [[-1.97, -0.53, 0.35], [-0.39, -2.98, 0.39], [0.37, 0.52, -1.93]]}, {"site": "O2", "mean": -2.38, "tensor": [[-2.74, 0.46, -0.34], [0.6, -1.96, 0.48], [-0.38, 0.4, -2.46]]}]}, "structure": {"cell": {"a": 8.364, "b": 8.391, "c": 5.933, "beta": 134.43}, "sites": [["Mg", "4c", 0.25, 0.25, 0], ["V", "4a", 0, 0, 0], ["V", "4e", 0, 0.3701, 0.25], ["O", "8f", 0.0021, 0.2375, 0.5124], ["O", "8f", 0.2363, 0.0027, 0.9899]], "relaxed_in": "r²SCAN+U (U = 1 eV on V)", "starting_structure": "a calculated one from the Alexandria database"}, "ground_state": {"method": "r²SCAN+U", "program": "dft", "energy_above_hull_meV_per_atom": 64, "magnetic_order": "antiferromagnetic"}, "notes_on_the_results": {"notes": ["Where the gap without exact exchange is narrow or closed, as it is here, HSE06's electronic permittivity can be far off.", "The remaining notes are on the crystal's structure and ground state.", "The crystal's structure is within 0.1 Å of space group Imma.", "The crystal's relaxation began in space group Imma with 14 atoms in the primitive cell, and didn't keep that symmetry.", "The crystal lies 64 meV per atom above another structure of this formula, one from the Materials Project in space group I4_1/a."]}, "run_times": {"this_property": ["HSE06 single point (28 atoms, 32 k-points, spin-polarised): 30 min on 16 vCPUs (Intel Xeon).", "HSE06 DFPT permittivity and Born charges with their ground state (28 atoms, 32 k-points, further k-points of its own for the field's response, spin-polarised): 20 min on 32 vCPUs (Intel Xeon).", "Together these used 19 vCPU-hours."]}}